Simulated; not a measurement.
{"formula": "SrBiAuTe3", "space_group": "P2_1/m", "property": "effective masses", "method": {"name": "r²SCAN+rVV10 without spin–orbit coupling or phonons, as the bare bands' conductivity masses, averaged over each edge's carriers at 300 K", "program": "The DFT code and BoltzTraP2 26.3.1", "known_error": "In our tests on two lead chalcogenides, of whose gaps spin–orbit coupling takes much, masses without it were about four times the measured ones or more."}, "notes": ["A carrier's mass is the harmonic mean over directions.", "The distance to the next band is the least at one k-point, among the states within 0.1 eV of the edge.", "Coordinates of k are in the reciprocal axes of the conventional cell.", "The remaining notes are on the crystal's structure and ground state.", "The ground state's two gaps alone don't show whether spin–orbit coupling has inverted the bands.", "Without spin–orbit coupling, the gap in r²SCAN+rVV10 of a compound of Pb, Bi or Po can be far wider than the real one, as it is in PbTe and Bi₂Te₃.", "With spin–orbit coupling a gap in r²SCAN+rVV10 is usually too narrow, unless the bands are inverted, so it needn't be nearer the real one than the gap without."], "caution": "Some of these results are doubtful; see the notes after them.", "values": {"electron_mass_mₑ": 0.3, "electron_masses_by_direction_mₑ": {"along b": 0.14, "at 3° from the normal to the bc plane": 0.48, "at 3° from c": 2.1}, "electron_density_of_states_mass_mₑ": 0.67, "effective_density_of_conduction_states_at_300_K_per_cm3": 1.4e+19, "conduction_bottom_at": "near k = (0.52, 0, −0.14)", "distance_to_the_next_conduction_band_eV": 0.22, "hole_mass_mₑ": 0.69, "hole_masses_by_direction_mₑ": {"along b": 0.25, "along a": 3.2, "normal to the ab plane": 48}, "hole_density_of_states_mass_mₑ": 2.1, "effective_density_of_valence_states_at_300_K_per_cm3": 7.5e+19, "valence_top_at": "Γ", "distance_to_the_next_valence_band_eV": 0.47}, "structure": {"cell": {"a": 8.918, "b": 4.442, "c": 9.868, "beta": 100.74}, "sites": [["Sr", "2e", 0.1698, 0.25, 0.2656], ["Bi", "2e", 0.6646, 0.25, 0.1517], ["Au", "2e", 0.0693, 0.25, 0.5791], ["Te", "2e", 0.0993, 0.25, 0.8761], ["Te", "2e", 0.5815, 0.25, 0.8338], ["Te", "2e", 0.7414, 0.25, 0.476]], "relaxed_in": "r²SCAN+rVV10", "starting_structure": "a calculated one from the Alexandria database"}, "ground_state": {"method": "r²SCAN+rVV10", "program": "dft", "energy_above_hull_meV_per_atom": 73, "magnetic_order": "none"}, "notes_on_the_results": {"notes": ["Spin–orbit coupling, which is left out, takes much of HSE06's gap, so the real masses may be far from these, and even several times lighter.", "Spin–orbit coupling may invert these bands, which would make these masses false.", "With spin–orbit coupling the valence top is at a point near k = (0, 0, 0.33), so the holes' masses may differ from these."]}, "run_times": {"this_property": ["r²SCAN+rVV10 single point with band energies, 6 runs (12 atoms, 72 k-points): from 15 s (bands at 48 k-points) to 38 s (bands at 320 k-points) on 16 vCPUs, summing to 2.7 min.", "r²SCAN+rVV10 single point with band energies (12 atoms, 72 k-points, bands at 1 k-point): 22 s on 4 vCPUs (AMD EPYC).", "BoltzTraP2, band interpolation and Boltzmann transport (12 atoms, 4 bands, 705 irreducible k-points): 19 s on 4 vCPUs (AMD EPYC).", "Together these used 46 vCPU-minutes."]}}